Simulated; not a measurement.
{"formula": "CaCu2GeSe4", "space_group": "I-42m", "property": "relaxed structure and formation energy", "method": {"name": "r²SCAN", "program": "dft", "known_error": "On compounds other than oxides and halides in our tests, it missed measured formation enthalpies by 0.06 eV per atom and volumes by 1.6% on average. Its competing phases and elements may have used any of our builds. Put on one zero, their energies agreed within 0.13 meV per atom in nine of ten, but about one magnetic run in fifty ended in another state."}, "notes": ["A learned potential took the relaxation's first steps, and DFT finished it. No distortion of lower symmetry was looked for, except any that an order of spins or orbitals brings, so the crystal may be unstable against one.", "The hull is built from a list of measured and predicted phases of these elements, in the same method. Most of those were relaxed by a learned potential and then loosely by DFT, which in a few left the potential's cell as it was.", "In our tests the cohesive energies of 22 transition metals missed by 0.4 eV per atom on average, and a compound carries its elements' errors in proportion.", "The formation energy is relative to fcc Ca, fcc Cu, diamond Ge and trigonal Se.", "Our list of phases has no other structure of this formula, so none was compared.", "r²SCAN puts Cu's and Ag's filled d levels too high, so such a compound's gap is typically 0.6 to 1.1 eV too narrow, and can close."], "structure": {"cell": {"a": 6.147, "c": 10.146}, "sites": [["Ca", "2a", 0, 0, 0], ["Cu", "4d", 0, 0.5, 0.25], ["Ge", "2b", 0, 0, 0.5], ["Se", "8i", 0.2169, 0.2169, 0.3574]], "relaxed_in": "r²SCAN", "before_relaxation": {"source": "a calculated one from the Alexandria database", "space_group": "I-42m", "cell": {"a": 6.159, "c": 10.444}, "sites": [["Ca", "2a", 0, 0, 0], ["Cu", "4d", 0, 0.5, 0.25], ["Ge", "2b", 0, 0, 0.5], ["Se", "8i", 0.2187, 0.2187, 0.3574]]}}, "values": {"formation_energy_eV_per_atom": -0.725, "energy_above_hull_meV_per_atom": 85, "cohesive_energy_eV_per_atom": 3.71, "band_gap_eV": 0.98, "gap_is_direct": false, "least_direct_gap_eV": 1.03, "density_g_per_cm3": 4.81, "volume_Å3_per_atom": 23.96, "magnetic_order": "none", "dimensions_of_bonding": 3, "is_polar": false, "nearest_neighbours_Å": {"Ge–Se": 2.38, "Cu–Se": 2.45, "Ca–Se": 2.85}, "neighbours": {"Ca": "4 Se at 2.85 Å [CaSe₄ tetrahedron, angles 105 to 119°]", "Cu": "4 Se at 2.45 Å [CuSe₄ tetrahedron, angles 101 to 127°]", "Ge": "4 Se at 2.38 Å [GeSe₄ tetrahedron, angles 105 to 112°]", "Se": "1 Ge at 2.38 Å, 2 Cu at 2.45 Å and 1 Ca at 2.85 Å"}, "shortest_distances_of_other_pairs_Å": {"Ca–Cu": 3.99, "Cu–Ge": 3.99}, "lowest_mixture_of_other_formulas": [{"formula": "Cu5Ge2Se7", "space_group": "C2", "share_of_atoms": 0.7, "formation_energy_eV_per_atom": -0.311, "structure_is_by_analogy": true}, {"formula": "CaSe", "space_group": "Fm-3m", "share_of_atoms": 0.25, "formation_energy_eV_per_atom": -2.324, "structure_is_from": "the Materials Project"}, {"formula": "GeSe2", "space_group": "P2_1/c", "share_of_atoms": 0.037, "formation_energy_eV_per_atom": -0.317, "structure_is_from": "the Materials Project"}, {"formula": "Ge", "share_of_atoms": 0.013}], "energy_above_that_mixture_meV_per_atom": 85}, "notes_on_the_results": {"notes": ["Through its 4 Se, Ca shares corners with 8 Cu and 4 Ge. Through its 4 Se, Cu shares corners with 4 Ca, 4 Cu (Cu–Se–Cu 125°) and 4 Ge. Through its 4 Se, Ge shares corners with 4 Ca and 8 Cu.", "No moments survive from a start with parallel spins.", "The band gap is indirect, from the zone-boundary point k = (0.5, 0.5, 0) to Γ. The least direct gap lies at Γ. Here k is in the reciprocal axes of the conventional cell."]}, "run_times": {"relaxation_and_ground_state": ["The learned potential PET-MAD, first guess at the structure, which DFT may not use (8 atoms): 10 s on 4 vCPUs (AMD EPYC).", "r²SCAN single point, 2 runs (8 atoms): 13 s (200 k-points) and 15 s (75 k-points, spin-polarised) on 4 vCPUs (AMD EPYC).", "r²SCAN relaxation (8 atoms, 75 k-points, 3 steps): 10 s on 4 vCPUs (AMD EPYC).", "r²SCAN single point with band energies, 2 runs (8 atoms, 75 k-points): 7 s (bands at 7 k-points) and 12 s (bands at 34 k-points) on 4 vCPUs (AMD EPYC).", "Together these used 4.5 vCPU-minutes."]}}